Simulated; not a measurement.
{"formula": "Sr2BiVO6", "space_group": "Cmc2_1", "property": "lattice thermal conductivity", "of": {"temperature_K": 600}, "method": {"name": "the phonons' Boltzmann equation with three-phonon, four-phonon and isotope scattering, and wave-like tunnelling between branches, on forces from r²SCAN", "program": "The DFT code, phono3py 4.13 and FourPhonon 1.3, with our own scripts for the force constants", "known_error": "In our tests near 300 K, some in PBEsol, crystals that were too anharmonic for this method or had imaginary modes came out at 0.3 to 4 times the measured value."}, "notes": ["The crystal is taken as perfectly ordered, and any mixing of its elements on one kind of site, as in a solid solution, would usually lower the conductivity, and greatly if their masses differ widely.", "Wavevectors q are in the reciprocal axes of the conventional cell. After ≡ comes the shortest equivalent one.", "The vibrations are calculated without spin–orbit coupling, which can shift them with such heavy atoms.", "The remaining notes are on the crystal's structure and ground state.", "With spin–orbit coupling a gap in r²SCAN is usually too narrow, so it needn't be nearer the real one than the gap without."], "caution": "Some of these results are doubtful; see the notes after them.", "values": {"conductivity_W_per_m_K": null}, "structure": {"cell": {"a": 9.411, "b": 12.299, "c": 5.716}, "sites": [["Sr", "8b", 0.1968, 0.1094, 0], ["Bi", "4a", 0, 0.4164, 0.0179], ["V", "4a", 0, 0.1846, 0.4513], ["O", "4a", 0, 0.0552, 0.336], ["O", "4a", 0, 0.1874, 0.7507], ["O", "8b", 0.1431, 0.4951, 0.7572], ["O", "8b", 0.1475, 0.2456, 0.3352]], "relaxed_in": "r²SCAN", "starting_structure": "a calculated one from the Open Quantum Materials Database"}, "ground_state": {"method": "r²SCAN", "program": "dft", "energy_above_hull_meV_per_atom": 0, "magnetic_order": "none"}, "notes_on_the_results": {"notes": ["The conductivity isn't settled, since at 600 K the calculated widths of its phonons are on average 8.1% of their frequencies, and we trust this perturbation theory only up to 8%. Without four-phonon scattering, whose calculated rates are unsure once they are so high, the mean width would be 5.2%. The fitted force constants give no imaginary phonon.", "The solution itself came to 1.04 W/(m K), as a mean over directions. That and the figures below may be far off, and count as no values. In our tests, crystals that were too anharmonic mostly came out at 0.4 to 0.9 times their measured conductivities, but CuI at 4 times. The force constants were fitted to the forces in 70 randomly displaced supercells, with Born charges found by perturbation theory with r²SCAN.", "By direction, the solution came to 0.99 W/(m K) along a, 0.59 along b and 1.55 along c.", "The heat capacity is 2.34 MJ/(m³ K). In displacements as large as classical thermal motion's, the cubic forces are 22% of the harmonic ones. The strongest bonds set that figure, which says little of a loosely held atom. Over all the modes, most of which carry little heat, the phonons' widths are on average 8.1% of their frequencies, and would be 5.2% without four-phonon scattering. Four-phonon collisions make 26% of the scattering of those that carry the heat.", "Half of the heat is carried by phonons below 41 cm⁻¹, and nine tenths below 359, in a spectrum that reaches 873 and whose widest gap runs from 556 to 781. Half is carried by free paths of over 4.8 nm, in modes that hold 0.77% of the heat capacity. Half is carried by phonons that are faster than 2.1 km/s, and half by those that live longer than 2.4 ps. These medians follow whichever modes still carry the heat, so more scattering can raise them. Those figures are of the mean over directions. In the worst one, half of the heat is carried by modes that hold 0.21% of the heat capacity, and the carriers' velocities have a median component that way of 1.5 km/s, and their lifetimes a median of 2.8 ps. In the best, those are 1.5%, 1.9 km/s and 1.2 ps.", "By frequency, in steps of 50 cm⁻¹ from zero, the shares of the heat are 58, 12, 5, 4, 1, 4, 6, 3, 3 and 2%, with 3% above 500. By branch, counted from the lowest at each wavevector, the first 6 carry 12, 27, 22, 2, 2 and 1%, and the other 54 together 33%.", "These are the 8 modes with the largest shares of the heat on this mesh of 270 wavevectors, each with its number of equivalent wavevectors, its frequency, speed and lifetime, and their joint share: branch 3 at q = (0, 0, 1/9), ×2, 33 cm⁻¹, 4.7 km/s, 11 ps, 5.6%; branch 3 at q = (1/5, 0, 0), ×2, 34 cm⁻¹, 4.5 km/s, 10 ps, 5.6%; branch 2 at q = (1/5, 0, 1/9), ×4, 25 cm⁻¹, 2.5 km/s, 12 ps, 3.4%; branch 3 at q = (1/5, 0, 1/9), ×4, 42 cm⁻¹, 3.9 km/s, 4.6 ps, 3.2%; branch 2 at q = (1/5, 0, 0), ×2, 15 cm⁻¹, 2.2 km/s, 22 ps, 2.9%; branch 2 at q = (1/5, 1/3, 1/9), ×8, 30 cm⁻¹, 2.2 km/s, 6.2 ps, 2.8%; branch 2 at q = (0, 0, 1/9), ×2, 13 cm⁻¹, 2.1 km/s, 25 ps, 2.5%; branch 2 at q = (0, 1/3, 0), ×2, 20 cm⁻¹, 2.1 km/s, 16 ps, 2.5%. The modes nearest Γ also stand for the longer waves that the mesh misses, so their shares, and those of the lowest frequencies, depend on the mesh. The four-phonon rates are sampled at random, so the lifetime and share of a mode that is scattered mostly that way can be far off.", "It would be 25% higher without four-phonon scattering, the same with one isotope of each element, and 1% lower by relaxation times, which treat every collision as resisting the flow. Tunnelling between modes gives 43% of it, or 0.45 W/(m K), which is left out of the shares of the heat above. Our own correction for the longest sound waves, which phono3py's mesh samples poorly, gives 8% of the conductivity. In grains of 100 nm, whose walls scatter every phonon, it is 0.97 W/(m K), or 93% as much. That includes 0.45 W/(m K) of tunnelling, which was calculated again with the walls' scattering added to the modes' widths. Of the heat in those grains, tunnelling aside, half is carried below 47 cm⁻¹ and nine tenths below 380, and the lowest three branches carry 56%. With tunnelling, the conductivity within such a grain is 0.90 W/(m K) along a, 0.56 along b and 1.44 along c. Tunnelling isn't calculated again for the mean values without four-phonon scattering and with one isotope of each element, but is held at 0.45 W/(m K).", "By the fitted force constants, the lowest optical mode at Γ is 65 cm⁻¹, with 50% of its kinetic energy on Bi and 36% on Sr; and the lowest mode of the waves that double the cell, at the zone-boundary point q = (1, 0, 0) ≡ (0, 1, 0), is 30 cm⁻¹, with 71% of its kinetic energy on Sr and 17% on O. Under 40 cm⁻¹ the fit can be off by tens of cm⁻¹, and can hide a weak instability. A mode can be low because its atoms are heavy, so these shares needn't show which atom is held most loosely.", "At 600 K its phonons are strongly damped. Heat then also shifts their frequencies, which is left out, and can change the value by a third or more.", "A separate calculation of its harmonic spectrum, by frozen waves, found no imaginary mode at its own wavevectors.", "The remaining notes are on the crystal's structure and ground state.", "Without spin–orbit coupling, a wide gap in r²SCAN of an oxide of Bi is typically within about 10% of the measured edge of absorption."]}, "run_times": {"this_property": ["Drawing of randomly displaced supercells: 2 s on 4 vCPUs (AMD EPYC).", "r²SCAN single point, 66 runs: from 10 s (60 atoms, 2×2×2 k-mesh) to 44 s (100 atoms, 2×2×2 k-mesh) on 16 vCPUs (AMD EPYC), summing to 19 min.", "r²SCAN single point, 8 runs: from 21 s (60 atoms, 3 k-points) to 29 s (80 atoms, 2 k-points) on 4 vCPUs (AMD EPYC), summing to 3.2 min.", "r²SCAN DFPT permittivity and Born charges with their ground state (20 atoms, 32 k-points, further k-points of its own for the field's response): 25 s on 16 vCPUs (AMD EPYC).", "phono3py and FourPhonon, phonon Boltzmann transport with three-phonon scattering and randomly sampled four-phonon processes, after a fit of force constants to given forces (20 atoms, 270 three-phonon q-points): 4.7 min on 16 vCPUs (AMD EPYC).", "Together these used 6.6 vCPU-hours."]}}